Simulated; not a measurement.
{"material": "amorphous Ti₀.₉Ta₀.₁O₁.₇₆N₀.₂ on 4H-SiC", "family": "amorphous insulators on GaN and silicon carbide", "design": {"channel": "4H-SiC", "host": "Ti", "guest": "Ta", "share": 0.1, "nitrogen": 0.1}, "what": "one periodic stack of amorphous Ti₀.₉Ta₀.₁O₁.₇₆N₀.₂ and 4H-SiC(0001), with two interfaces", "formula": "Ta3Ti30C120H24N7O69Si120", "method": "Quenched from the melt with the learned potential PET-MAD, and partly relaxed in r²SCAN with the channel's inner planes held. The barriers use this stack's line-up, HSE06 edges for the channel, and dielectric-dependent PBE0 edges for the vibrating glass. The channel is two mirrored halves, whose backs are capped with hydrogen and face each other across a gap.", "check_against_measurements": {"summary": "Barriers for holes were compared with 18 photoemission values from three groups, mostly of simple oxides on GaN. A change of insulator within one group's values was 0.63 eV off, against 1.03 eV for predicting no change, but among the metal oxides alone it was hardly better than predicting no change. Barriers for electrons failed the same check (1.6 eV off, no better than no change), and oxynitrides, the interface's own dipole and the other properties are unchecked.", "properties": {"barrier for holes": {"bar": "missed, with an error in a change of 0.63 eV, where 0.5 was allowed and predicting no change gives 1.03", "least_change_taken_as_resolved": "0.65 eV"}}, "failed": {"barrier for electrons": "an error in a change of 1.63 eV, against a bar of 0.50 and 1.60 for predicting no change"}}, "known_limit": "Against 12 measured cases on GaN and SiC, ten of this method's conduction edges were within about 0.8 eV, as often high as low. MgO's was about 3 eV too low, and that of an oxide of Al and Ti 1.5 eV too high. So a change in the barrier for electrons between insulators was no better than predicting none.", "caveats": ["By our own rule, a cell is partly crystallised if its cations' strongest Bragg peak is over half a perfect crystal's. Glassy ones have 0.15 to 0.4 of it, and some lie between.", "The hybrid's gaps of these glasses can miss those of real films by about 2 eV either way. Silica's is 9.9 eV against a measured 8.9 (Afanas'ev and Stesmans, 2000), and MgO's barriers on GaN are 2.3 eV for holes and 0.1 for electrons, against a measured 1.2 and 2.8 (Supardan and colleagues, 2019)."], "quench_ps": 13.8, "partly_crystallised": false, "strongest_bragg_peak_of_the_cations": 0.391, "barriers_ev": {"electrons": -0.454, "holes": 1.333}, "r2scan_gap_at_one_k_point_ev": 1.887, "largest_force_left_ev_angstrom": 0.199, "structure_from_learned_potential": {"lattice_angstrom": [[9.228, 5.328, 0.0], [-9.228, 5.328, 0.0], [0.0, 0.0, 43.089]], "sites_fractional": [["Si", 0.9968, 0.496, 0.6365], ["Si", 0.1676, 0.8369, 0.6365], ["Si", 0.9957, 0.0008, 0.6366], ["Si", 0.1653, 0.3348, 0.6375], ["Si", 0.3351, 0.6661, 0.6348], ["Si", 0.3332, 0.166, 0.6363], ["Si", 0.4972, 0.4959, 0.637], ["Si", 0.6652, 0.8352, 0.6362], ["Si", 0.4973, 0.9977, 0.6344], ["Si", 0.6622, 0.3295, 0.6353], ["Si", 0.8329, 0.666, 0.6367], ["Si", 0.8324, 0.1669, 0.6362], ["C", 0.1651, 0.6663, 0.6229], ["C", 0.3328, 0.0006, 0.6207], ["C", 0.1656, 0.167, 0.6229], ["C", 0.3323, 0.4982, 0.6215], ["C", 0.4993, 0.833, 0.6204], ["C", 0.498, 0.3322, 0.621], ["C", 0.665, 0.6662, 0.6229], ["C", 0.8309, 0.9998, 0.6211], ["C", 0.6651, 0.1648, 0.621], ["C", 0.8312, 0.4985, 0.622], ["C", 0.9989, 0.8341, 0.6223], ["C", 0.9995, 0.3323, 0.6214], ["Si", 0.1662, 0.6665, 0.5781], ["Si", 0.3332, 0.0003, 0.5773], ["Si", 0.1664, 0.167, 0.5783], ["Si", 0.3329, 0.4992, 0.5778], ["Si", 0.5002, 0.8334, 0.5771], ["Si", 0.4994, 0.3331, 0.5775], ["Si", 0.6663, 0.6665, 0.5782], ["Si", 0.8329, 0.0, 0.5776], ["Si", 0.6665, 0.1663, 0.5774], ["Si", 0.8329, 0.4997, 0.5779], ["Si", 0.9997, 0.8336, 0.578], ["Si", 0.0001, 0.333, 0.5778], ["C", 0.1667, 0.5, 0.5631], ["C", 0.3333, 0.8333, 0.5631], ["C", 0.1667, 1.0, 0.5631], ["C", 0.3333, 0.3333, 0.5631], ["C", 0.5, 0.6667, 0.5631], ["C", 0.5, 0.1667, 0.5631], ["C", 0.6667, 0.5, 0.5631], ["C", 0.8333, 0.8333, 0.5631], ["C", 0.6667, 1.0, 0.5631], ["C", 0.8333, 0.3333, 0.5631], ["C", 0.0, 0.6667, 0.5631], ["C", 0.0, 0.1667, 0.5631], ["Si", 0.1667, 0.5, 0.5191], ["Si", 0.3333, 0.8333, 0.5191], ["Si", 0.1667, 1.0, 0.5191], ["Si", 0.3333, 0.3333, 0.5191], ["Si", 0.5, 0.6667, 0.5191], ["Si", 0.5, 0.1667, 0.5191], ["Si", 0.6667, 0.5, 0.5191], ["Si", 0.8333, 0.8333, 0.5191], ["Si", 0.6667, 1.0, 0.5191], ["Si", 0.8333, 0.3333, 0.5191], ["Si", 0.0, 0.6667, 0.5191], ["Si", 0.0, 0.1667, 0.5191], ["C", 0.1667, 0.6667, 0.5045], ["C", 0.3333, 0.0, 0.5045], ["C", 0.1667, 0.1667, 0.5045], ["C", 0.3333, 0.5, 0.5045], ["C", 0.5, 0.8333, 0.5045], ["C", 0.5, 0.3333, 0.5045], ["C", 0.6667, 0.6667, 0.5045], ["C", 0.8333, 0.0, 0.5045], ["C", 0.6667, 0.1667, 0.5045], ["C", 0.8333, 0.5, 0.5045], ["C", 0.0, 0.8333, 0.5045], ["C", 0.0, 0.3333, 0.5045], ["Si", 0.1667, 0.6667, 0.4607], ["Si", 0.3333, 0.0, 0.4607], ["Si", 0.1667, 0.1667, 0.4607], ["Si", 0.3333, 0.5, 0.4607], ["Si", 0.5, 0.8333, 0.4607], ["Si", 0.5, 0.3333, 0.4607], ["Si", 0.6667, 0.6667, 0.4607], ["Si", 0.8333, 0.0, 0.4607], ["Si", 0.6667, 0.1667, 0.4607], ["Si", 0.8333, 0.5, 0.4607], ["Si", 0.0, 0.8333, 0.4607], ["Si", 0.0, 0.3333, 0.4607], ["C", 1.0, 0.5, 0.4462], ["C", 0.1667, 0.8333, 0.4462], ["C", 0.0, 0.0, 0.4462], ["C", 0.1667, 0.3333, 0.4462], ["C", 0.3333, 0.6667, 0.4462], ["C", 0.3333, 0.1667, 0.4462], ["C", 0.5, 0.5, 0.4462], ["C", 0.6667, 0.8333, 0.4462], ["C", 0.5, 1.0, 0.4462], ["C", 0.6667, 0.3333, 0.4462], ["C", 0.8333, 0.6667, 0.4462], ["C", 0.8333, 0.1667, 0.4462], ["Si", 1.0, 0.5, 0.4023], ["Si", 0.1667, 0.8333, 0.4023], ["Si", 0.0, 0.0, 0.4023], ["Si", 0.1667, 0.3333, 0.4023], ["Si", 0.3333, 0.6667, 0.4023], ["Si", 0.3333, 0.1667, 0.4023], ["Si", 0.5, 0.5, 0.4023], ["Si", 0.6667, 0.8333, 0.4023], ["Si", 0.5, 1.0, 0.4023], ["Si", 0.6667, 0.3333, 0.4023], ["Si", 0.8333, 0.6667, 0.4023], ["Si", 0.8333, 0.1667, 0.4023], ["C", 0.1667, 0.6667, 0.3876], ["C", 0.3333, 0.0, 0.3876], ["C", 0.1667, 0.1667, 0.3876], ["C", 0.3333, 0.5, 0.3876], ["C", 0.5, 0.8333, 0.3876], ["C", 0.5, 0.3333, 0.3876], ["C", 0.6667, 0.6667, 0.3876], ["C", 0.8333, 0.0, 0.3876], ["C", 0.6667, 0.1667, 0.3876], ["C", 0.8333, 0.5, 0.3876], ["C", 0.0, 0.8333, 0.3876], ["C", 0.0, 0.3333, 0.3876], ["H", 0.1667, 0.6667, 0.3628], ["H", 0.3333, 0.0, 0.3628], ["H", 0.1667, 0.1667, 0.3628], ["H", 0.3333, 0.5, 0.3628], ["H", 0.5, 0.8333, 0.3628], ["H", 0.5, 0.3333, 0.3628], ["H", 0.6667, 0.6667, 0.3628], ["H", 0.8333, 0.0, 0.3628], ["H", 0.6667, 0.1667, 0.3628], ["H", 0.8333, 0.5, 0.3628], ["H", 0.0, 0.8333, 0.3628], ["H", 0.0, 0.3333, 0.3628], ["Si", 0.9979, 0.5008, 0.0001], ["Si", 0.1704, 0.84, 0.0005], ["Si", 0.0021, 0.0019, 0.0004], ["Si", 0.1722, 0.3421, 0.9995], ["Si", 0.3367, 0.6717, 0.0016], ["Si", 0.3376, 0.1715, 0.9998], ["Si", 0.5004, 0.5038, 0.0002], ["Si", 0.6695, 0.8417, 0.9989], ["Si", 0.4988, 0.0017, 0.9986], ["Si", 0.6688, 0.3424, 0.9996], ["Si", 0.8405, 0.671, 0.0004], ["Si", 0.8417, 0.1695, 0.999], ["C", 0.1664, 0.6696, 0.0139], ["C", 0.3359, 0.0047, 0.0149], ["C", 0.1694, 0.1714, 0.0134], ["C", 0.3366, 0.5051, 0.0158], ["C", 0.5033, 0.8388, 0.0149], ["C", 0.5016, 0.3374, 0.0149], ["C", 0.6706, 0.6722, 0.0128], ["C", 0.8362, 0.0027, 0.0149], ["C", 0.6705, 0.1715, 0.0118], ["C", 0.8345, 0.5032, 0.0156], ["C", 0.0037, 0.8374, 0.0154], ["C", 0.0031, 0.3372, 0.0144], ["Si", 0.1662, 0.667, 0.0582], ["Si", 0.3338, 0.0008, 0.0584], ["Si", 0.1672, 0.1675, 0.0579], ["Si", 0.3338, 0.5006, 0.0588], ["Si", 0.501, 0.8346, 0.0584], ["Si", 0.5002, 0.3338, 0.0584], ["Si", 0.6673, 0.6679, 0.0577], ["Si", 0.8336, 0.0003, 0.0584], ["Si", 0.6674, 0.1675, 0.0573], ["Si", 0.8333, 0.5003, 0.0588], ["Si", 0.0006, 0.834, 0.0587], ["Si", 0.0004, 0.3338, 0.0582], ["C", 0.1667, 0.5, 0.0729], ["C", 0.3333, 0.8333, 0.0729], ["C", 0.1667, 1.0, 0.0729], ["C", 0.3333, 0.3333, 0.0729], ["C", 0.5, 0.6667, 0.0729], ["C", 0.5, 0.1667, 0.0729], ["C", 0.6667, 0.5, 0.0729], ["C", 0.8333, 0.8333, 0.0729], ["C", 0.6667, 1.0, 0.0729], ["C", 0.8333, 0.3333, 0.0729], ["C", 0.0, 0.6667, 0.0729], ["C", 0.0, 0.1667, 0.0729], ["Si", 0.1667, 0.5, 0.1169], ["Si", 0.3333, 0.8333, 0.1169], ["Si", 0.1667, 1.0, 0.1169], ["Si", 0.3333, 0.3333, 0.1169], ["Si", 0.5, 0.6667, 0.1169], ["Si", 0.5, 0.1667, 0.1169], ["Si", 0.6667, 0.5, 0.1169], ["Si", 0.8333, 0.8333, 0.1169], ["Si", 0.6667, 1.0, 0.1169], ["Si", 0.8333, 0.3333, 0.1169], ["Si", 0.0, 0.6667, 0.1169], ["Si", 0.0, 0.1667, 0.1169], ["C", 0.1667, 0.6667, 0.1315], ["C", 0.3333, 0.0, 0.1315], ["C", 0.1667, 0.1667, 0.1315], ["C", 0.3333, 0.5, 0.1315], ["C", 0.5, 0.8333, 0.1315], ["C", 0.5, 0.3333, 0.1315], ["C", 0.6667, 0.6667, 0.1315], ["C", 0.8333, 0.0, 0.1315], ["C", 0.6667, 0.1667, 0.1315], ["C", 0.8333, 0.5, 0.1315], ["C", 0.0, 0.8333, 0.1315], ["C", 0.0, 0.3333, 0.1315], ["Si", 0.1667, 0.6667, 0.1753], ["Si", 0.3333, 0.0, 0.1753], ["Si", 0.1667, 0.1667, 0.1753], ["Si", 0.3333, 0.5, 0.1753], ["Si", 0.5, 0.8333, 0.1753], ["Si", 0.5, 0.3333, 0.1753], ["Si", 0.6667, 0.6667, 0.1753], ["Si", 0.8333, 0.0, 0.1753], ["Si", 0.6667, 0.1667, 0.1753], ["Si", 0.8333, 0.5, 0.1753], ["Si", 0.0, 0.8333, 0.1753], ["Si", 0.0, 0.3333, 0.1753], ["C", 1.0, 0.5, 0.1898], ["C", 0.1667, 0.8333, 0.1898], ["C", 0.0, 0.0, 0.1898], ["C", 0.1667, 0.3333, 0.1898], ["C", 0.3333, 0.6667, 0.1898], ["C", 0.3333, 0.1667, 0.1898], ["C", 0.5, 0.5, 0.1898], ["C", 0.6667, 0.8333, 0.1898], ["C", 0.5, 1.0, 0.1898], ["C", 0.6667, 0.3333, 0.1898], ["C", 0.8333, 0.6667, 0.1898], ["C", 0.8333, 0.1667, 0.1898], ["Si", 1.0, 0.5, 0.2337], ["Si", 0.1667, 0.8333, 0.2337], ["Si", 0.0, 0.0, 0.2337], ["Si", 0.1667, 0.3333, 0.2337], ["Si", 0.3333, 0.6667, 0.2337], ["Si", 0.3333, 0.1667, 0.2337], ["Si", 0.5, 0.5, 0.2337], ["Si", 0.6667, 0.8333, 0.2337], ["Si", 0.5, 1.0, 0.2337], ["Si", 0.6667, 0.3333, 0.2337], ["Si", 0.8333, 0.6667, 0.2337], ["Si", 0.8333, 0.1667, 0.2337], ["C", 0.1667, 0.6667, 0.2484], ["C", 0.3333, 0.0, 0.2484], ["C", 0.1667, 0.1667, 0.2484], ["C", 0.3333, 0.5, 0.2484], ["C", 0.5, 0.8333, 0.2484], ["C", 0.5, 0.3333, 0.2484], ["C", 0.6667, 0.6667, 0.2484], ["C", 0.8333, 0.0, 0.2484], ["C", 0.6667, 0.1667, 0.2484], ["C", 0.8333, 0.5, 0.2484], ["C", 0.0, 0.8333, 0.2484], ["C", 0.0, 0.3333, 0.2484], ["H", 0.1667, 0.6667, 0.2732], ["H", 0.3333, 0.0, 0.2732], ["H", 0.1667, 0.1667, 0.2732], ["H", 0.3333, 0.5, 0.2732], ["H", 0.5, 0.8333, 0.2732], ["H", 0.5, 0.3333, 0.2732], ["H", 0.6667, 0.6667, 0.2732], ["H", 0.8333, 0.0, 0.2732], ["H", 0.6667, 0.1667, 0.2732], ["H", 0.8333, 0.5, 0.2732], ["H", 0.0, 0.8333, 0.2732], ["H", 0.0, 0.3333, 0.2732], ["O", 0.1914, 0.8665, 0.7806], ["Ti", 0.9903, 0.6089, 0.863], ["O", 0.9627, 0.853, 0.8622], ["O", 0.6714, 0.3773, 0.9618], ["O", 0.3768, 0.4106, 0.908], ["O", 0.6614, 0.85, 0.6745], ["Ti", 0.0853, 0.0416, 0.8749], ["O", 0.9699, 0.9238, 0.7883], ["O", 0.8705, 0.6746, 0.9627], ["N", 0.0254, 0.3519, 0.8117], ["Ti", 0.6407, 0.1583, 0.8895], ["O", 0.9884, 0.4772, 0.6742], ["N", 0.4838, 0.4731, 0.6768], ["Ti", 0.374, 0.114, 0.8326], ["O", 0.3839, 0.7107, 0.8313], ["O", 0.8023, 0.5773, 0.8519], ["O", 0.2546, 0.9308, 0.8423], ["O", 0.1783, 0.0067, 0.7293], ["O", 0.1658, 0.3497, 0.6758], ["Ti", 0.804, 0.4109, 0.7615], ["Ti", 0.8421, 0.6735, 0.7163], ["O", 0.3234, 0.8242, 0.7226], ["Ti", 0.3518, 0.3854, 0.865], ["Ti", 0.1503, 0.009, 0.7712], ["Ti", 0.8491, 0.0025, 0.7036], ["N", 0.2766, 0.1873, 0.8576], ["O", 0.7795, 0.3176, 0.9115], ["Ti", 0.9861, 0.2845, 0.8509], ["O", 0.491, 0.1559, 0.7195], ["O", 0.1699, 0.8579, 0.9622], ["O", 0.513, 0.5197, 0.8444], ["O", 0.833, 0.0858, 0.7887], ["O", 0.8391, 0.6648, 0.6747], ["Ti", 0.3405, 0.4783, 0.7036], ["N", 0.3784, 0.3623, 0.731], ["O", 0.6664, 0.7615, 0.8738], ["O", 0.2326, 0.653, 0.7804], ["O", 0.6719, 0.8659, 0.9609], ["Ta", 0.4884, 0.8164, 0.704], ["O", 0.2046, 0.4186, 0.8557], ["O", 0.1567, 0.5203, 0.9118], ["O", 0.3398, 0.1601, 0.6745], ["O", 0.3542, 0.1755, 0.9616], ["Ti", 0.8704, 0.0368, 0.932], ["Ti", 0.303, 0.0031, 0.7022], ["O", 0.7066, 0.7327, 0.8101], ["Ti", 0.9802, 0.3477, 0.7038], ["O", 0.1245, 0.6561, 0.8326], ["Ti", 0.5274, 0.3897, 0.931], ["Ti", 0.2821, 0.8218, 0.8109], ["O", 0.0134, 0.1281, 0.9021], ["O", 0.9948, 0.6584, 0.7325], ["O", 0.6437, 0.3091, 0.6731], ["O", 0.9941, 0.9856, 0.9622], ["Ti", 0.6586, 0.1092, 0.8172], ["O", 0.489, 0.496, 0.9625], ["Ti", 0.5195, 0.3504, 0.7051], ["Ta", 0.2994, 0.5256, 0.9322], ["N", 0.5033, 0.2206, 0.9095], ["Ti", 0.9933, 0.244, 0.772], ["O", 0.9844, 0.418, 0.7566], ["Ti", 0.7925, 0.7109, 0.8851], ["Ti", 0.6939, 0.5526, 0.8136], ["O", 0.361, 0.6731, 0.6725], ["Ti", 0.0113, 0.8298, 0.9366], ["Ti", 0.5361, 0.8766, 0.9309], ["O", 0.975, 0.0049, 0.6743], ["O", 0.7149, 0.2576, 0.7869], ["O", 0.3222, 0.4679, 0.7938], ["O", 0.6616, 0.9279, 0.8279], ["O", 0.188, 0.3681, 0.9624], ["O", 0.8317, 0.5569, 0.7882], ["O", 0.9653, 0.6638, 0.9069], ["O", 0.5614, 0.1786, 0.8485], ["N", 0.4777, 0.9886, 0.9592], ["Ti", 0.5623, 0.7317, 0.8378], ["O", 0.9608, 0.438, 0.8673], ["O", 0.3431, 0.6758, 0.9641], ["O", 0.4917, 0.9888, 0.6732], ["O", 0.9581, 0.1745, 0.7275], ["O", 0.4688, 0.9918, 0.8056], ["O", 0.862, 0.8481, 0.9175], ["O", 0.5444, 0.4111, 0.7916], ["O", 0.3239, 0.1495, 0.792], ["Ti", 0.8552, 0.9547, 0.8138], ["N", 0.8296, 0.1705, 0.6762], ["O", 0.178, 0.5104, 0.7195], ["O", 0.4575, 0.9669, 0.9005], ["O", 0.9809, 0.0933, 0.8421], ["O", 0.9701, 0.4868, 0.9624], ["O", 0.1694, 0.9757, 0.9101], ["O", 0.4706, 0.6617, 0.7254], ["O", 0.6938, 0.4862, 0.7286], ["O", 0.4561, 0.7043, 0.9126], ["O", 0.7782, 0.1749, 0.855], ["Ta", 0.368, 0.0437, 0.9295], ["O", 0.1405, 0.206, 0.7729], ["Ti", 0.6581, 0.1572, 0.6993], ["Ti", 0.3601, 0.3382, 0.7749], ["Ti", 0.1608, 0.6483, 0.7419], ["O", 0.1825, 0.8619, 0.674], ["O", 0.6507, 0.9905, 0.7212], ["O", 0.709, 0.0237, 0.9107], ["O", 0.8688, 0.1605, 0.9617], ["Ti", 0.8433, 0.4823, 0.9333], ["Ti", 0.213, 0.523, 0.8154], ["O", 0.6883, 0.5301, 0.9124], ["O", 0.7916, 0.3074, 0.7214], ["O", 0.8305, 0.8377, 0.7239]]}, "structure_after_r2scan": {"lattice_angstrom": [[9.228, 5.328, 0.0], [-9.228, 5.328, 0.0], [0.0, 0.0, 43.089]], "sites_fractional": [["Si", 0.9981, 0.4947, 0.6371], ["Si", 0.1692, 0.8357, 0.6364], ["Si", 0.9972, 0.9991, 0.6359], ["Si", 0.1657, 0.3341, 0.6379], ["Si", 0.3364, 0.6656, 0.635], ["Si", 0.3339, 0.1645, 0.6361], ["Si", 0.4971, 0.4944, 0.6371], ["Si", 0.6669, 0.8338, 0.6355], ["Si", 0.4988, 0.9975, 0.6344], ["Si", 0.6638, 0.3293, 0.635], ["Si", 0.8356, 0.6653, 0.6365], ["Si", 0.834, 0.1662, 0.636], ["C", 0.1662, 0.6651, 0.6231], ["C", 0.334, 0.9996, 0.6206], ["C", 0.1667, 0.1669, 0.623], ["C", 0.3324, 0.4974, 0.6217], ["C", 0.5006, 0.8325, 0.6205], ["C", 0.4988, 0.3313, 0.621], ["C", 0.6664, 0.6647, 0.623], ["C", 0.8322, 0.999, 0.6208], ["C", 0.6663, 0.1644, 0.6209], ["C", 0.833, 0.4977, 0.6221], ["C", 0.0007, 0.8332, 0.622], ["C", 0.0008, 0.3319, 0.6215], ["Si", 0.1662, 0.6661, 0.5782], ["Si", 0.3335, 0.0001, 0.5773], ["Si", 0.1667, 0.1671, 0.5783], ["Si", 0.3328, 0.4989, 0.5778], ["Si", 0.5003, 0.8333, 0.5771], ["Si", 0.4995, 0.3329, 0.5775], ["Si", 0.6664, 0.666, 0.5782], ["Si", 0.833, 0.9999, 0.5774], ["Si", 0.6666, 0.1661, 0.5774], ["Si", 0.8334, 0.4995, 0.5779], ["Si", 0.0001, 0.8334, 0.5779], ["Si", 0.0003, 0.333, 0.5778], ["C", 0.1667, 0.5, 0.5631], ["C", 0.3333, 0.8333, 0.5631], ["C", 0.1667, 1.0, 0.5631], ["C", 0.3333, 0.3333, 0.5631], ["C", 0.5, 0.6667, 0.5631], ["C", 0.5, 0.1667, 0.5631], ["C", 0.6667, 0.5, 0.5631], ["C", 0.8333, 0.8333, 0.5631], ["C", 0.6667, 1.0, 0.5631], ["C", 0.8333, 0.3333, 0.5631], ["C", 0.0, 0.6667, 0.5631], ["C", 0.0, 0.1667, 0.5631], ["Si", 0.1667, 0.5, 0.5191], ["Si", 0.3333, 0.8333, 0.5191], ["Si", 0.1667, 1.0, 0.5191], ["Si", 0.3333, 0.3333, 0.5191], ["Si", 0.5, 0.6667, 0.5191], ["Si", 0.5, 0.1667, 0.5191], ["Si", 0.6667, 0.5, 0.5191], ["Si", 0.8333, 0.8333, 0.5191], ["Si", 0.6667, 1.0, 0.5191], ["Si", 0.8333, 0.3333, 0.5191], ["Si", 0.0, 0.6667, 0.5191], ["Si", 0.0, 0.1667, 0.5191], ["C", 0.1667, 0.6667, 0.5045], ["C", 0.3333, 0.0, 0.5045], ["C", 0.1667, 0.1667, 0.5045], ["C", 0.3333, 0.5, 0.5045], ["C", 0.5, 0.8333, 0.5045], ["C", 0.5, 0.3333, 0.5045], ["C", 0.6667, 0.6667, 0.5045], ["C", 0.8333, 0.0, 0.5045], ["C", 0.6667, 0.1667, 0.5045], ["C", 0.8333, 0.5, 0.5045], ["C", 0.0, 0.8333, 0.5045], ["C", 0.0, 0.3333, 0.5045], ["Si", 0.1667, 0.6667, 0.4607], ["Si", 0.3333, 0.0, 0.4607], ["Si", 0.1667, 0.1667, 0.4607], ["Si", 0.3333, 0.5, 0.4607], ["Si", 0.5, 0.8333, 0.4607], ["Si", 0.5, 0.3333, 0.4607], ["Si", 0.6667, 0.6667, 0.4607], ["Si", 0.8333, 0.0, 0.4607], ["Si", 0.6667, 0.1667, 0.4607], ["Si", 0.8333, 0.5, 0.4607], ["Si", 0.0, 0.8333, 0.4607], ["Si", 0.0, 0.3333, 0.4607], ["C", 1.0, 0.5, 0.4462], ["C", 0.1667, 0.8333, 0.4462], ["C", 0.0, 0.0, 0.4462], ["C", 0.1667, 0.3333, 0.4462], ["C", 0.3333, 0.6667, 0.4462], ["C", 0.3333, 0.1667, 0.4462], ["C", 0.5, 0.5, 0.4462], ["C", 0.6667, 0.8333, 0.4462], ["C", 0.5, 1.0, 0.4462], ["C", 0.6667, 0.3333, 0.4462], ["C", 0.8333, 0.6667, 0.4462], ["C", 0.8333, 0.1667, 0.4462], ["Si", 1.0, 0.5, 0.4023], ["Si", 0.1667, 0.8333, 0.4023], ["Si", 0.0, 0.0, 0.4023], ["Si", 0.1667, 0.3333, 0.4023], ["Si", 0.3333, 0.6667, 0.4023], ["Si", 0.3333, 0.1667, 0.4023], ["Si", 0.5, 0.5, 0.4023], ["Si", 0.6667, 0.8333, 0.4023], ["Si", 0.5, 1.0, 0.4023], ["Si", 0.6667, 0.3333, 0.4023], ["Si", 0.8333, 0.6667, 0.4023], ["Si", 0.8333, 0.1667, 0.4023], ["C", 0.1667, 0.6667, 0.3876], ["C", 0.3333, 0.0, 0.3876], ["C", 0.1667, 0.1667, 0.3876], ["C", 0.3333, 0.5, 0.3876], ["C", 0.5, 0.8333, 0.3876], ["C", 0.5, 0.3333, 0.3876], ["C", 0.6667, 0.6667, 0.3876], ["C", 0.8333, 0.0, 0.3876], ["C", 0.6667, 0.1667, 0.3876], ["C", 0.8333, 0.5, 0.3876], ["C", 0.0, 0.8333, 0.3876], ["C", 0.0, 0.3333, 0.3876], ["H", 0.1667, 0.6667, 0.3628], ["H", 0.3333, 0.0, 0.3628], ["H", 0.1667, 0.1667, 0.3628], ["H", 0.3333, 0.5, 0.3628], ["H", 0.5, 0.8333, 0.3628], ["H", 0.5, 0.3333, 0.3628], ["H", 0.6667, 0.6667, 0.3628], ["H", 0.8333, 0.0, 0.3628], ["H", 0.6667, 0.1667, 0.3628], ["H", 0.8333, 0.5, 0.3628], ["H", 0.0, 0.8333, 0.3628], ["H", 0.0, 0.3333, 0.3628], ["Si", 0.9941, 0.4974, 0.0001], ["Si", 0.1678, 0.8378, 0.0008], ["Si", 0.9976, 0.9977, 0.9998], ["Si", 0.1689, 0.3418, 0.9985], ["Si", 0.3331, 0.668, 0.0008], ["Si", 0.3343, 0.169, 0.0003], ["Si", 0.4969, 0.5011, 0.0008], ["Si", 0.667, 0.8377, 0.999], ["Si", 0.4964, 0.9981, 0.9992], ["Si", 0.6645, 0.3378, 0.0009], ["Si", 0.8361, 0.667, 0.001], ["Si", 0.839, 0.1667, 0.9987], ["C", 0.1642, 0.6672, 0.0135], ["C", 0.3337, 0.0027, 0.0152], ["C", 0.1656, 0.1694, 0.0123], ["C", 0.3331, 0.5027, 0.0154], ["C", 0.5002, 0.8345, 0.0146], ["C", 0.4981, 0.3347, 0.0154], ["C", 0.6677, 0.6693, 0.0131], ["C", 0.8334, 1.0, 0.0147], ["C", 0.6683, 0.1683, 0.012], ["C", 0.8316, 0.5003, 0.0158], ["C", 0.0007, 0.8348, 0.0153], ["C", 0.0005, 0.3345, 0.0141], ["Si", 0.1659, 0.6665, 0.0581], ["Si", 0.3335, 0.0005, 0.0586], ["Si", 0.1662, 0.1673, 0.0576], ["Si", 0.3329, 0.5002, 0.0587], ["Si", 0.5003, 0.8335, 0.0583], ["Si", 0.4995, 0.3333, 0.0588], ["Si", 0.6668, 0.6674, 0.0579], ["Si", 0.8332, 0.9998, 0.0583], ["Si", 0.6672, 0.1668, 0.0575], ["Si", 0.833, 0.4999, 0.059], ["Si", 0.0001, 0.8337, 0.0587], ["Si", 0.0001, 0.3333, 0.0581], ["C", 0.1667, 0.5, 0.0729], ["C", 0.3333, 0.8333, 0.0729], ["C", 0.1667, 1.0, 0.0729], ["C", 0.3333, 0.3333, 0.0729], ["C", 0.5, 0.6667, 0.0729], ["C", 0.5, 0.1667, 0.0729], ["C", 0.6667, 0.5, 0.0729], ["C", 0.8333, 0.8333, 0.0729], ["C", 0.6667, 1.0, 0.0729], ["C", 0.8333, 0.3333, 0.0729], ["C", 0.0, 0.6667, 0.0729], ["C", 0.0, 0.1667, 0.0729], ["Si", 0.1667, 0.5, 0.1169], ["Si", 0.3333, 0.8333, 0.1169], ["Si", 0.1667, 1.0, 0.1169], ["Si", 0.3333, 0.3333, 0.1169], ["Si", 0.5, 0.6667, 0.1169], ["Si", 0.5, 0.1667, 0.1169], ["Si", 0.6667, 0.5, 0.1169], ["Si", 0.8333, 0.8333, 0.1169], ["Si", 0.6667, 1.0, 0.1169], ["Si", 0.8333, 0.3333, 0.1169], ["Si", 0.0, 0.6667, 0.1169], ["Si", 0.0, 0.1667, 0.1169], ["C", 0.1667, 0.6667, 0.1315], ["C", 0.3333, 0.0, 0.1315], ["C", 0.1667, 0.1667, 0.1315], ["C", 0.3333, 0.5, 0.1315], ["C", 0.5, 0.8333, 0.1315], ["C", 0.5, 0.3333, 0.1315], ["C", 0.6667, 0.6667, 0.1315], ["C", 0.8333, 0.0, 0.1315], ["C", 0.6667, 0.1667, 0.1315], ["C", 0.8333, 0.5, 0.1315], ["C", 0.0, 0.8333, 0.1315], ["C", 0.0, 0.3333, 0.1315], ["Si", 0.1667, 0.6667, 0.1753], ["Si", 0.3333, 0.0, 0.1753], ["Si", 0.1667, 0.1667, 0.1753], ["Si", 0.3333, 0.5, 0.1753], ["Si", 0.5, 0.8333, 0.1753], ["Si", 0.5, 0.3333, 0.1753], ["Si", 0.6667, 0.6667, 0.1753], ["Si", 0.8333, 0.0, 0.1753], ["Si", 0.6667, 0.1667, 0.1753], ["Si", 0.8333, 0.5, 0.1753], ["Si", 0.0, 0.8333, 0.1753], ["Si", 0.0, 0.3333, 0.1753], ["C", 1.0, 0.5, 0.1898], ["C", 0.1667, 0.8333, 0.1898], ["C", 0.0, 0.0, 0.1898], ["C", 0.1667, 0.3333, 0.1898], ["C", 0.3333, 0.6667, 0.1898], ["C", 0.3333, 0.1667, 0.1898], ["C", 0.5, 0.5, 0.1898], ["C", 0.6667, 0.8333, 0.1898], ["C", 0.5, 1.0, 0.1898], ["C", 0.6667, 0.3333, 0.1898], ["C", 0.8333, 0.6667, 0.1898], ["C", 0.8333, 0.1667, 0.1898], ["Si", 1.0, 0.5, 0.2337], ["Si", 0.1667, 0.8333, 0.2337], ["Si", 0.0, 0.0, 0.2337], ["Si", 0.1667, 0.3333, 0.2337], ["Si", 0.3333, 0.6667, 0.2337], ["Si", 0.3333, 0.1667, 0.2337], ["Si", 0.5, 0.5, 0.2337], ["Si", 0.6667, 0.8333, 0.2337], ["Si", 0.5, 1.0, 0.2337], ["Si", 0.6667, 0.3333, 0.2337], ["Si", 0.8333, 0.6667, 0.2337], ["Si", 0.8333, 0.1667, 0.2337], ["C", 0.1667, 0.6667, 0.2484], ["C", 0.3333, 0.0, 0.2484], ["C", 0.1667, 0.1667, 0.2484], ["C", 0.3333, 0.5, 0.2484], ["C", 0.5, 0.8333, 0.2484], ["C", 0.5, 0.3333, 0.2484], ["C", 0.6667, 0.6667, 0.2484], ["C", 0.8333, 0.0, 0.2484], ["C", 0.6667, 0.1667, 0.2484], ["C", 0.8333, 0.5, 0.2484], ["C", 0.0, 0.8333, 0.2484], ["C", 0.0, 0.3333, 0.2484], ["H", 0.1667, 0.6667, 0.2732], ["H", 0.3333, 0.0, 0.2732], ["H", 0.1667, 0.1667, 0.2732], ["H", 0.3333, 0.5, 0.2732], ["H", 0.5, 0.8333, 0.2732], ["H", 0.5, 0.3333, 0.2732], ["H", 0.6667, 0.6667, 0.2732], ["H", 0.8333, 0.0, 0.2732], ["H", 0.6667, 0.1667, 0.2732], ["H", 0.8333, 0.5, 0.2732], ["H", 0.0, 0.8333, 0.2732], ["H", 0.0, 0.3333, 0.2732], ["O", 0.2213, 0.8328, 0.7786], ["Ti", 0.0234, 0.5517, 0.8725], ["O", 0.9384, 0.8228, 0.8555], ["O", 0.6597, 0.3643, 0.963], ["O", 0.361, 0.3988, 0.9094], ["O", 0.6648, 0.8467, 0.674], ["Ti", 0.0556, 0.0039, 0.8769], ["O", 0.9858, 0.8719, 0.7883], ["O", 0.8599, 0.6665, 0.9631], ["N", 0.0312, 0.3108, 0.8086], ["Ti", 0.6098, 0.1533, 0.8911], ["O", 0.9916, 0.4744, 0.675], ["N", 0.4795, 0.4697, 0.6769], ["Ti", 0.3666, 0.0789, 0.8361], ["O", 0.3934, 0.6644, 0.8316], ["O", 0.8199, 0.5368, 0.8571], ["O", 0.2525, 0.8885, 0.8414], ["O", 0.193, 0.9898, 0.731], ["O", 0.1642, 0.3488, 0.6766], ["Ti", 0.8207, 0.3567, 0.7643], ["Ti", 0.8527, 0.6702, 0.7159], ["O", 0.3383, 0.8301, 0.7225], ["Ti", 0.3399, 0.3364, 0.867], ["Ti", 0.1681, 0.9736, 0.7725], ["Ti", 0.8502, 0.9915, 0.7025], ["N", 0.2564, 0.1365, 0.8612], ["O", 0.768, 0.312, 0.9112], ["Ti", 0.977, 0.2324, 0.8469], ["O", 0.4988, 0.1595, 0.7192], ["O", 0.1699, 0.8595, 0.9624], ["O", 0.5041, 0.4464, 0.8447], ["O", 0.8452, 0.0231, 0.7877], ["O", 0.8487, 0.6657, 0.6743], ["Ti", 0.3422, 0.4753, 0.7045], ["N", 0.3804, 0.3562, 0.731], ["O", 0.6465, 0.6906, 0.8737], ["O", 0.2288, 0.6134, 0.7828], ["O", 0.6696, 0.8581, 0.9605], ["Ta", 0.4968, 0.8125, 0.7037], ["O", 0.1998, 0.3728, 0.8546], ["O", 0.1551, 0.5425, 0.9059], ["O", 0.3414, 0.1571, 0.6743], ["O", 0.3487, 0.1722, 0.9619], ["Ti", 0.8631, 0.0292, 0.9316], ["Ti", 0.3167, 0.0031, 0.7009], ["O", 0.7184, 0.6587, 0.8118], ["Ti", 0.994, 0.3511, 0.705], ["O", 0.1379, 0.6083, 0.8391], ["Ti", 0.5099, 0.3768, 0.9333], ["Ti", 0.2976, 0.7819, 0.8139], ["O", 0.0018, 0.1192, 0.9006], ["O", 0.0071, 0.6507, 0.7343], ["O", 0.6471, 0.3094, 0.6728], ["O", 0.981, 0.9728, 0.9615], ["Ti", 0.6843, 0.0338, 0.8101], ["O", 0.4819, 0.4918, 0.9631], ["Ti", 0.5276, 0.3531, 0.7048], ["Ta", 0.2883, 0.5256, 0.9293], ["N", 0.4834, 0.2067, 0.9118], ["Ti", 0.9954, 0.1881, 0.7706], ["O", 0.9911, 0.3661, 0.7553], ["Ti", 0.7948, 0.6626, 0.8828], ["Ti", 0.6983, 0.4791, 0.8167], ["O", 0.3648, 0.6727, 0.6727], ["Ti", 0.998, 0.8158, 0.9365], ["Ti", 0.5328, 0.8694, 0.9316], ["O", 0.9777, 0.9996, 0.6735], ["O", 0.7203, 0.1864, 0.7823], ["O", 0.3382, 0.4352, 0.7945], ["O", 0.6785, 0.8551, 0.8249], ["O", 0.1813, 0.3748, 0.961], ["O", 0.8451, 0.4906, 0.7941], ["O", 0.9568, 0.6451, 0.9092], ["O", 0.5524, 0.1816, 0.8535], ["N", 0.4744, 0.9807, 0.9598], ["Ti", 0.561, 0.6601, 0.8361], ["O", 0.9514, 0.3692, 0.8689], ["O", 0.3377, 0.6703, 0.9627], ["O", 0.496, 0.9908, 0.6734], ["O", 0.9667, 0.1585, 0.7258], ["O", 0.4834, 0.9396, 0.8108], ["O", 0.8782, 0.8484, 0.911], ["O", 0.5583, 0.3689, 0.7883], ["O", 0.3324, 0.1161, 0.7953], ["Ti", 0.8707, 0.8789, 0.8176], ["N", 0.8309, 0.1679, 0.6761], ["O", 0.1842, 0.5204, 0.7205], ["O", 0.4421, 0.9552, 0.902], ["O", 0.9872, 0.0578, 0.8407], ["O", 0.9648, 0.4797, 0.9625], ["O", 0.1594, 0.9478, 0.9099], ["O", 0.4769, 0.6605, 0.7262], ["O", 0.6924, 0.4994, 0.7253], ["O", 0.4524, 0.6946, 0.9121], ["O", 0.7679, 0.1257, 0.8451], ["Ta", 0.3505, 0.0233, 0.9321], ["O", 0.1516, 0.1644, 0.7722], ["Ti", 0.6687, 0.1581, 0.6986], ["Ti", 0.37, 0.308, 0.774], ["Ti", 0.181, 0.6685, 0.7441], ["O", 0.188, 0.8596, 0.6738], ["O", 0.6576, 0.9895, 0.7207], ["O", 0.6996, 0.0088, 0.9108], ["O", 0.8648, 0.1548, 0.9611], ["Ti", 0.8264, 0.4676, 0.9353], ["Ti", 0.2137, 0.4808, 0.8141], ["O", 0.676, 0.5105, 0.9144], ["O", 0.8, 0.3159, 0.7206], ["O", 0.8367, 0.832, 0.7235]]}, "definitions": "The barrier for holes is the channel's valence edge less the insulator's, and that for electrons is the insulator's conduction edge less the channel's. By our own rule, the glass's valence edge passes over one filled level for every 20 anions, which in oxides usually puts it 0.2 to 0.7 eV under the highest, and with nitrogen can put it further. Its conduction edge passes over up to as many empty levels that are spread over fewer than ten atoms.", "run_times": ["r²SCAN and HSE06 on the channel's crystal (8 atoms): 8 s on 16 vCPUs (Intel Xeon).", "melt, quench and vibrations of the glass with PET-MAD, 6 runs (106 atoms): 1,967 to 2,781 s each on 4 vCPUs (AMD EPYC).", "r²SCAN relaxation of the glass in the DFT code, 6 runs (106 atoms): 292 to 1,946 s each on 16 vCPUs (AMD EPYC, Intel Xeon).", "levels of the glass in the DFT code, once with HSE06 and twice with dielectric-dependent PBE0, 6 runs (106 atoms): 282 to 633 s each on 16 vCPUs (AMD EPYC, Intel Xeon).", "melt and quench of the insulator on the channel with PET-MAD, 10 runs (277 atoms): 1,419 to 4,903 s each on 16 vCPUs (AMD EPYC).", "r²SCAN relaxation of the stack in the DFT code, 10 runs (373 atoms): 224 to 1,053 s each on 16 vCPUs (AMD EPYC, Intel Xeon)."]}